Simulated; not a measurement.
{"formula": "Zn3MnO4", "space_group": "Pmn2_1", "property": "electric field gradients and quadrupole couplings", "method": {"name": "r²SCAN+U (U = 1.7 eV on Mn)", "program": "dft", "known_error": "In our tests on 74 crystals, none a known magnet or with a U, 83 quadrupole couplings lay typically 10% from the measured ones, but small ones can be far off, and in four salts with nearly degenerate d orbitals Fe's Mössbauer splittings were mostly 1.6 to 3 times too large."}, "notes": ["The gradients are for atoms at rest. Vzz is the tensor's principal value of largest size. A coupling is the size of eQVzz/h, for the isotope's tabulated quadrupole moment Q (Stone, IAEA, INDC(NDS)-0833, 2021). A site's number counts its element's sites in the structure's order.", "The gradients are those of the magnetic state, whose order, uneven filling of the orbitals or slight distortion can give a site a gradient or an asymmetry that the structure's symmetry forbids. Where it makes a site's atoms differ, the largest is given. An NQR line leaves out the hyperfine field of that order, which would split it.", "The remaining notes are on the crystal's structure and ground state.", "In our tests on oxides of divalent Mn or Ni, the gap in r²SCAN with a U was mostly too narrow, by up to 1.8 eV.", "r²SCAN+U can choose the wrong magnetic order, or give one to a crystal that really has none."], "caution": "Some of these results are doubtful; see the notes after them.", "values": {"sites": {"Zn1": {"Vzz_1e21_V_per_m2": 0.75, "asymmetry": 0.9, "isotope": "67Zn", "quadrupole_coupling_size_MHz": 2.2, "highest_NQR_line_MHz": 0.592}, "Zn2": {"Vzz_1e21_V_per_m2": 0.62, "asymmetry": 0.46, "isotope": "67Zn", "quadrupole_coupling_size_MHz": 1.83, "highest_NQR_line_MHz": 0.529}, "Mn": {"Vzz_1e21_V_per_m2": 0.65, "asymmetry": 0.35, "Vzz_axis": "towards a neighbouring O", "isotope": "55Mn", "quadrupole_coupling_size_MHz": 5.15, "highest_NQR_line_MHz": 1.51}, "O1": {"Vzz_1e21_V_per_m2": -2.22, "asymmetry": 0.36, "isotope": "17O", "quadrupole_coupling_size_MHz": 1.37, "highest_NQR_line_MHz": 0.402}, "O2": {"Vzz_1e21_V_per_m2": -2.34, "asymmetry": 0.04, "isotope": "17O", "quadrupole_coupling_size_MHz": 1.45, "highest_NQR_line_MHz": 0.435}, "O3": {"Vzz_1e21_V_per_m2": -2.12, "asymmetry": 0.08, "isotope": "17O", "quadrupole_coupling_size_MHz": 1.31, "highest_NQR_line_MHz": 0.392}}}, "structure": {"cell": {"a": 6.547, "b": 5.672, "c": 5.264}, "sites": [["Zn", "2a", 0, 0.1719, 0], ["Zn", "4b", 0.2494, 0.665, 0.0007], ["Mn", "2a", 0, 0.8353, 0.5005], ["O", "2a", 0, 0.1793, 0.6243], ["O", "2a", 0, 0.8371, 0.1067], ["O", "4b", 0.2434, 0.3379, 0.1253]], "relaxed_in": "r²SCAN+U (U = 1.7 eV on Mn)", "starting_structure": "a calculated one from the Alexandria database"}, "ground_state": {"method": "r²SCAN+U", "program": "dft", "energy_above_hull_meV_per_atom": 12, "magnetic_order": "ferromagnetic", "kind_of_order_is_decided_in_this_method": false}, "notes_on_the_results": {"notes": ["By Löwdin's projections, Mn's d orbitals hold 5.27 electrons, and dxy + dx²−y² − (dxz + dyz)/2 − dz² is +0.01, with z along the axis of Vzz. These counts move charge from anions to cations, so they compare only between sites with like neighbours, and to about 0.03 electron. A positive imbalance makes Vzz more positive, but uneven p orbitals, which aren't counted, often outweigh it.", "Where the asymmetry is near 1, Vzz's sign and axis say little.", "The remaining notes are on the crystal's structure and ground state.", "The magnetic order is undecided, since the lowest states are too close to rank with confidence.", "The gap depends on the order: in r²SCAN+U and on the same k-points, another state, with opposed spins and no net moment, has a gap that is 0.39 eV wider."]}, "run_times": {"this_property": ["r²SCAN+U single point with electric field gradients (16 atoms, 240 k-points, spin-polarised): 20 s on 16 vCPUs (AMD EPYC).", "r²SCAN+U single point (16 atoms, 240 k-points, spin-polarised): 46 s on 16 vCPUs (AMD EPYC).", "Together these used 18 vCPU-minutes."]}}